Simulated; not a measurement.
{"formula": "Sr3GaSn3", "space_group": "C2/m", "property": "orbital make-up of the electronic states", "method": {"name": "r²SCAN, with Löwdin's projections of the states", "program": "our DFT code", "known_error": "In our tests on 61 crystals, our DFT code and VASP agreed within 0.05 eV on a centre and 1 point on a share nine times in ten, but another choice of orbitals often changes a share by 10 to 60% of itself, and typically moves a centre by 0.1 eV, or by 0.3 for an early metal's d and 0.7 for a metal's p."}, "notes": ["Our DFT code projects the states on free atoms' orbitals, made orthogonal by Löwdin's method, and our own script averages over energy, so counts and shares are approximate.", "A shell's centre is the mean energy of the middle 80% of its filled states, over all its element's atoms, and its marks are the means around their 10% and 90% points. Its count includes its share of the bonds, so a formally empty shell has one too.", "Energies are from the Fermi level, and states are counted down to −17 eV. A shell may have gaps between its marks, so its centre is a mean and needn't be a level. Weight in a distant band can pull a mark far out, and the centre too.", "Densities of states are of both spins, and are converged to about 5%, except beside narrow peaks and in dips. Those at the Fermi level are averaged over about 0.1 eV, so beside a steep edge they take in its tail.", "The rest of the states lies in shells that aren't named, such as most elements' outer s, or in no orbital, as between the atoms. Most metals' empty p shells aren't projected on, so their neighbours' counts and shares take in part of that weight.", "The empty d shell of Sr is projected on for the shares, and not for the counts.", "The d shell of Sr is wide enough to take in part of the neighbours' states, so its weight at the Fermi level can be too high.", "These states are calculated without spin–orbit coupling, which would split Sn 5p."], "values": {"filled_shells": {"Ga 4s": {"electrons_per_atom": 1.3, "centre_eV": -6.6, "lower_mark_eV": -9.5, "upper_mark_eV": -2.9}, "Ga 4p": {"electrons_per_atom": 2.4, "centre_eV": -3.2, "lower_mark_eV": -7.9, "upper_mark_eV": -1.0}, "Sn 5s": {"electrons_per_atom": 1.6, "centre_eV": -7.36, "lower_mark_eV": -9.2, "upper_mark_eV": -3.8}, "Sn 5p": {"electrons_per_atom": 3.4, "centre_eV": -2.18, "lower_mark_eV": -5.2, "upper_mark_eV": -0.8}}, "states_at_the_fermi_level_per_eV_per_atom": 0.27, "mean_states_per_eV_per_atom_in_ranges_from_the_fermi_level": {"−1.5 to 0 eV": 0.41, "−0.3 to 0 eV": 0.25, "0 to 0.3 eV": 0.39, "0 to 1.5 eV": 0.57}, "shares_at_the_fermi_level_percent": {"Sr 4d": 44, "Sn 5p": 32, "Ga 4p": 9, "Sn 5s": 4, "Ga 4s": 3, "the rest": 7}, "states_at_the_fermi_level_per_eV_per_atom_of_its_element": {"Sr 4d": 0.28, "Ga 4s": 0.055, "Ga 4p": 0.18, "Sn 5s": 0.023, "Sn 5p": 0.2}}, "structure": {"cell": {"a": 12.114, "b": 4.939, "c": 15.646, "beta": 108.89}, "sites": [["Sr", "4i", 0.0194, 0, 0.3842], ["Sr", "4i", 0.1038, 0, 0.9222], ["Sr", "4i", 0.2295, 0, 0.2305], ["Ga", "4i", 0.2826, 0, 0.6085], ["Sn", "4i", 0.3417, 0, 0.4498], ["Sn", "4i", 0.3906, 0, 0.9231], ["Sn", "4i", 0.4816, 0, 0.7676]], "relaxed_in": "r²SCAN", "starting_structure": "a calculated one from the Alexandria database"}, "ground_state": {"method": "r²SCAN", "program": "our DFT code", "energy_above_hull_meV_per_atom": 49, "magnetic_order": "none"}, "notes_on_the_results": {"notes": ["Within 1.5 eV of the Fermi level the density of states, per eV and atom and averaged over about 0.1 eV, is highest (0.89) at the lower end of that range. Within 1.5 eV of the Fermi level it is lowest (0.24) at −0.10 eV."]}, "run_times": {"this_property": ["Our DFT code, r²SCAN single point with density of states, 2 runs (14 atoms, 8×8×8 k-mesh, 15×15×15 k-mesh for the density of states): 4.3 to 4.7 min each on 16 vCPUs (AMD EPYC).", "Of these, the runs added for the analysis of the shells (methods run: r²SCAN) used 75 vCPU-minutes.", "Of these, the runs added for the analysis of the Fermi level (methods run: r²SCAN) used 70 vCPU-minutes.", "A calculation may also rest on runs that weren't added for it."]}}